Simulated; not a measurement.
{"formula": "Ta6WFe5", "space_group": "Cmmm", "property": "electric field gradients and quadrupole couplings", "method": {"name": "r²SCAN", "program": "dft", "known_error": "In our tests on 74 crystals, none a known magnet or with a U, 83 quadrupole couplings lay typically 10% from the measured ones, but small ones can be far off, and in four salts with nearly degenerate d orbitals Fe's Mössbauer splittings were mostly 1.6 to 3 times too large."}, "notes": ["The gradients are for atoms at rest. Vzz is the tensor's principal value of largest size. A coupling is the size of eQVzz/h, for the isotope's tabulated quadrupole moment Q (Stone, IAEA, INDC(NDS)-0833, 2021). A site's number counts its element's sites in the structure's order.", "Spin–orbit coupling is left out, which can move the gradients at and beside Ta and W. In our tests it moved some heavy elements' by next to nothing, and Bi's in Bi₂Se₃ by over half.", "At W, Fe1, Fe2 and Fe3, a coarser mesh of k-points may change the gradient by up to a quarter, or by 0.04 × 10²¹ V/m² where it is small.", "We haven't compared a gradient at W with measurement, so the known error doesn't cover it.", "The gradients are those of the magnetic state, whose order, uneven filling of the orbitals or slight distortion can give a site a gradient or an asymmetry that the structure's symmetry forbids. Where it makes a site's atoms differ, the largest is given. An NQR line leaves out the hyperfine field of that order, which would split it.", "The remaining notes are on the crystal's structure and ground state.", "r²SCAN puts the magnetic metals Cr, Fe and Co too low in energy beside many of their compounds, so one that has been made can seem unstable, most of all where that element is among its competing phases.", "r²SCAN can give a metal moments that are too large, or that the real one lacks, and can choose the wrong order."], "caution": "Some of these results are doubtful; see the notes after them.", "values": {"sites": {"Ta1": {"Vzz_1e21_V_per_m2": -5.15, "asymmetry": 0.5, "Vzz_axis": "along a", "isotope": "181Ta", "quadrupole_coupling_size_MHz": 394, "highest_NQR_line_MHz": 82.3}, "Ta2": {"Vzz_1e21_V_per_m2": -3.25, "asymmetry": 0.23, "Vzz_axis": "along its bonds to Fe and W", "isotope": "181Ta", "quadrupole_coupling_size_MHz": 249, "highest_NQR_line_MHz": 53.1}, "W": {"Vzz_1e21_V_per_m2": 2.33, "asymmetry": 0.22}, "Fe1": {"Vzz_1e21_V_per_m2": -1.34, "asymmetry": 0.17}, "Fe2": {"Vzz_1e21_V_per_m2": 0.72, "asymmetry": 0.34}, "Fe3": {"Vzz_1e21_V_per_m2": 0.22, "asymmetry": 0.91}}}, "structure": {"cell": {"a": 4.383, "b": 13.113, "c": 6.187}, "sites": [["Ta", "4k", 0, 0, 0.2561], ["Ta", "8n", 0, 0.3309, 0.2526], ["W", "2b", 0.5, 0, 0], ["Fe", "2c", 0.5, 0, 0.5], ["Fe", "4i", 0, 0.1685, 0], ["Fe", "4j", 0, 0.1675, 0.5]], "relaxed_in": "r²SCAN", "starting_structure": "a calculated one from the Alexandria database"}, "ground_state": {"method": "r²SCAN", "program": "dft", "energy_above_hull_meV_per_atom": 68, "magnetic_order": "ferromagnetic"}, "notes_on_the_results": {"notes": ["By Löwdin's projections, Ta1's d orbitals hold 4.10 electrons, and dxy + dx²−y² − (dxz + dyz)/2 − dz² is −0.05, with z along the axis of Vzz; Ta2's d orbitals hold 4.10 electrons, and dxy + dx²−y² − (dxz + dyz)/2 − dz² is −0.05, with z along the axis of Vzz. These counts move charge from anions to cations, so they compare only between sites with like neighbours, and to about 0.03 electron. A positive imbalance makes Vzz more positive, but uneven p orbitals, which aren't counted, often outweigh it.", "Where the asymmetry is near 1, Vzz's sign and axis say little."]}, "run_times": {"this_property": ["r²SCAN single point with electric field gradients, 2 runs (12 atoms, spin-polarised): 87 s (480 k-points) and 2.2 min (1,050 k-points) on 16 vCPUs (Intel Xeon).", "r²SCAN single point (12 atoms, 480 k-points, spin-polarised): 72 s on 16 vCPUs (Intel Xeon).", "Together these used 77 vCPU-minutes."]}}